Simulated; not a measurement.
{"formula": "Ca2RhIr3", "space_group": "R-3m", "property": "relaxed structure and formation energy", "method": {"name": "r²SCAN", "program": "dft", "known_error": "On alloys and other crystals with few anions or none in our tests, it missed measured formation enthalpies by 0.05 eV per atom and volumes by 1.5% on average. Its competing phases and elements may have used any of our builds. Put on one zero, their energies agreed within 0.13 meV per atom in nine of ten, but about one magnetic run in fifty ended in another state."}, "notes": ["A learned potential took the relaxation's first steps, and DFT finished it. No distortion of lower symmetry was looked for, except any that an order of spins or orbitals brings, so the crystal may be unstable against one.", "The values with spin–orbit coupling rest on a further run, with no atom moved and the spins started along c. All the others leave it out.", "The hull is built from a list of measured and predicted phases of these elements, in the same method. Most of those were relaxed by a learned potential and then loosely by DFT, which in a few left the potential's cell as it was.", "In our tests the cohesive energies of 22 transition metals missed by 0.4 eV per atom on average, and a compound carries its elements' errors in proportion.", "The states at the Fermi level are averaged over about 0.1 eV.", "The formation energy is relative to fcc Ca, fcc Rh and fcc Ir.", "Our list of phases has no other structure of this formula, so none was compared."], "caution": "Some of these results are doubtful; see the notes after them.", "structure": {"cell": {"a": 5.279, "c": 13.226}, "sites": [["Ca", "6c", 0, 0, 0.3759], ["Rh", "3a", 0, 0, 0], ["Ir", "9d", 0.5, 0, 0.5]], "relaxed_in": "r²SCAN", "before_relaxation": {"source": "a calculated one from the Alexandria database", "space_group": "R-3m", "cell": {"a": 5.323, "c": 13.317}, "sites": [["Ca", "6c", 0, 0, 0.3758], ["Rh", "3a", 0, 0, 0], ["Ir", "9d", 0.5, 0, 0.5]]}}, "values": {"formation_energy_eV_per_atom": -0.512, "energy_above_hull_meV_per_atom": 8, "cohesive_energy_eV_per_atom": 5.68, "band_gap_eV": 0.0, "states_at_fermi_level_per_eV_per_atom": 0.72, "unenhanced_sommerfeld_coefficient_mJ_per_K2_per_mol_of_atoms": 1.69, "density_g_per_cm3": 11.86, "volume_Å3_per_atom": 17.73, "magnetic_order": "antiferromagnetic", "kind_of_order_is_decided_in_this_method": false, "net_moment_μB_per_formula_unit": 0.0, "formation_energy_with_spin_orbit_eV_per_atom": -0.519, "band_gap_with_spin_orbit_eV": 0.0, "states_at_fermi_level_with_spin_orbit_per_eV_per_atom": 0.88, "dimensions_of_bonding": 3, "is_polar": false, "nearest_neighbours_Å": {"Ir–Ir": 2.64, "Rh–Ir": 2.68, "Ca–Rh": 3.1}, "neighbours": {"Ca": "3 Rh at 3.10 Å, 9 Ir (6 at 3.11 and 3 at 3.16 Å) and 4 Ca (3 at 3.25 and 1 at 3.28 Å)", "Rh": "6 Ir at 2.68 Å and 6 Ca at 3.10 Å [icosahedron]", "Ir": "4 Ir at 2.64 Å, 2 Rh at 2.68 Å and 6 Ca (4 at 3.11 and 2 at 3.16 Å) [icosahedron]"}, "lowest_mixture_of_other_formulas": [{"formula": "CaIr2", "space_group": "P6_3/mmc", "share_of_atoms": 0.75, "formation_energy_eV_per_atom": -0.545, "structure_is_by_analogy": true}, {"formula": "CaRh2", "space_group": "P6_3/mmc", "share_of_atoms": 0.25, "formation_energy_eV_per_atom": -0.448, "structure_is_by_analogy": true}], "energy_above_that_mixture_meV_per_atom": 8}, "notes_on_the_results": {"notes": ["The relaxed crystal is itself among the listed phases, one from Alexandria.", "The magnetic order is undecided, since the lowest states are too close to rank with confidence. DFT often gives a metal weak moments that the real one lacks, so this one's may not be real.", "Spin–orbit coupling's change in the states at the Fermi level is so large that it may come from a sharp peak in the density of states, and is then unreliable.", "The moments vanish in a run with spin–orbit coupling, so the magnetic order that is given may exist only without it."]}, "run_times": {"relaxation_and_ground_state": ["The learned potential PET-MAD, first guess at the structure, which DFT may not use (6 atoms): 9 s on 4 vCPUs (AMD EPYC).", "r²SCAN single point, 8 runs: from 8 s (6 atoms, 432 k-points, light settings) to 29 s (6 atoms, 1,024 k-points, spin-polarised) on 4 vCPUs (AMD EPYC), summing to 2.2 min.", "r²SCAN single point, 4 runs (12 atoms, spin-polarised): from 15 s (256 k-points, light settings) to 56 s (216 k-points, light settings) on 16 vCPUs (AMD EPYC), summing to 1.9 min.", "r²SCAN relaxation, 2 runs (spin-polarised, 4 steps): 8 s (6 atoms, 7×7×7 k-mesh) and 28 s (12 atoms, 512 k-points) on 16 vCPUs (AMD EPYC).", "r²SCAN single point with band energies (12 atoms, 512 k-points, bands at 150 k-points, spin-polarised): 34 s on 16 vCPUs (AMD EPYC).", "r²SCAN single point with density of states (12 atoms, 108 k-points, 864-point k-mesh for the density of states, spin-polarised): 23 s on 16 vCPUs (AMD EPYC).", "r²SCAN+SOC single point with density of states, 2 runs (12 atoms, 108 k-points, 864-point k-mesh for the density of states): 61 to 65 s each on 16 vCPUs (AMD EPYC).", "r²SCAN+SOC single point with density of states (12 atoms, 108 k-points, 864-point k-mesh for the density of states): 3.4 min on 16 vCPUs (AMD EPYC).", "Together these used 2.5 vCPU-hours."]}}